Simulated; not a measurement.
{"material": "amorphous Ge₄₅Ga₁₇Se₂₆Te₁₂", "nominal_atomic_percent": {"Ga": 17.0, "Ge": 45.0, "Se": 26.0, "Te": 12.0}, "how_its_cells_were_made": "A learned potential (a NEP) cooled 6 melts of about 100 atoms (starting temperature 1200 K) at 0.7 K/ps, under 0.3 GPa, and another, PET-MAD, annealed them. VASP, in r²SCAN+rVV10 without spin, then relaxed each glass's atoms and volume at 0 K. The melts were cooled under a load, which was chosen to bring six trial glasses near their measured densities. So fast a quench leaves more disorder than a real glass has, and the composition may really crystallise or unmix.", "cell": "Number 6 of 6. One cell's values scatter about the glass's.", "atoms_in_the_cell": {"Ga": 18, "Ge": 46, "Se": 27, "Te": 12}, "structure": {"method": "A learned potential's quench, last relaxed in r²SCAN+rVV10 by our DFT code.", "cubic_cell_side_angstrom": 13.854, "positions_angstrom": {"Ga": [[0.66, 4.11, 2.28], [8.92, 12.04, 4.2], [1.93, 5.08, 5.82], [12.13, 2.87, 13.26], [11.96, 11.21, 11.98], [13.24, 6.72, 1.14], [6.58, 7.92, 12.0], [10.46, 0.31, 2.0], [12.44, 10.11, 2.16], [2.13, 0.28, 9.86], [6.64, 0.83, 1.77], [3.23, 9.16, 6.41], [6.72, 12.62, 11.33], [8.21, 6.75, 4.58], [5.84, 12.74, 6.76], [0.79, 13.8, 7.81], [5.02, 2.12, 12.08], [5.4, 7.89, 2.35]], "Ge": [[5.44, 8.77, 9.98], [8.25, 6.07, 11.69], [12.84, 1.91, 4.71], [13.76, 7.58, 7.95], [7.5, 3.96, 8.24], [12.41, 5.66, 10.63], [1.42, 8.22, 9.77], [7.86, 5.14, 1.25], [4.86, 7.41, 13.82], [12.38, 9.53, 7.76], [9.3, 0.27, 5.46], [3.2, 12.75, 13.69], [10.49, 7.16, 11.4], [0.41, 1.61, 13.24], [6.52, 13.77, 8.99], [10.7, 9.49, 6.02], [10.29, 0.93, 7.67], [2.1, 12.39, 2.19], [7.87, 2.75, 0.57], [10.31, 6.07, 7.86], [3.67, 11.71, 6.0], [11.1, 10.98, 4.07], [1.55, 9.35, 13.59], [6.42, 7.0, 6.2], [13.38, 11.69, 8.28], [2.69, 6.22, 13.3], [7.08, 8.27, 8.21], [12.67, 5.39, 8.17], [11.15, 12.79, 8.88], [0.16, 13.68, 3.58], [5.53, 4.79, 6.94], [8.3, 1.64, 9.04], [8.2, 6.24, 9.23], [0.73, 6.62, 11.6], [3.38, 3.92, 12.5], [8.54, 0.66, 11.4], [0.48, 11.27, 12.37], [8.63, 9.99, 7.27], [9.68, 8.62, 13.22], [3.85, 5.57, 8.58], [3.57, 8.02, 8.63], [4.79, 0.78, 3.5], [4.89, 11.04, 10.73], [0.95, 10.63, 10.09], [1.45, 13.51, 12.15], [9.58, 7.0, 1.25]], "Se": [[8.39, 12.85, 1.94], [12.6, 13.26, 1.53], [10.46, 7.12, 5.61], [10.03, 1.67, 0.03], [12.06, 7.83, 2.81], [5.43, 5.41, 1.38], [12.45, 12.57, 5.25], [7.31, 2.94, 12.05], [3.04, 11.71, 9.29], [8.19, 4.6, 3.56], [5.43, 0.06, 13.36], [8.86, 11.87, 8.72], [10.32, 1.84, 3.91], [2.18, 13.64, 5.83], [13.77, 4.34, 4.57], [12.27, 4.43, 1.27], [4.62, 7.81, 4.74], [1.74, 4.51, 8.15], [1.08, 10.07, 2.18], [4.62, 5.31, 10.84], [1.72, 6.28, 1.76], [10.91, 10.6, 0.26], [13.2, 8.04, 13.04], [11.46, 3.49, 11.08], [4.03, 10.6, 12.98], [7.16, 10.91, 5.53], [11.17, 13.41, 11.2]], "Te": [[4.47, 11.83, 3.37], [1.25, 3.17, 11.22], [7.98, 8.6, 2.7], [4.45, 1.61, 9.52], [1.09, 7.73, 5.57], [4.09, 3.98, 4.91], [2.02, 2.11, 1.42], [7.65, 10.3, 12.75], [9.52, 3.9, 6.61], [11.0, 9.41, 10.07], [6.64, 1.12, 5.52], [12.83, 1.95, 7.44]]}}, "density": {"method": "The volume that VASP's r²SCAN+rVV10 gave after the learned potential's quench.", "known_error": "It was about 4% under the measured density in 32 chalcogenide glasses and films.", "g_per_cm3": 5.16}, "thermal_conductivity": {"method": "Calculated by the harmonic theory of Allen and Feldman, in r²SCAN+rVV10 without spin, by our plane-wave PAW DFT code. That relaxed the cell's atoms again at its volume, to 0.003 eV/Å, and found its force constants by perturbation theory, at 420 eV and Γ. They were interpolated to 4×4×4 wavevectors. The long-ranged forces of the Born charges are left out in this cell, where the filled and empty levels at that k-point, which may be a defect's, lie within 0.5 eV, and the levels there are smeared by 0.05 eV. A mode's diffusivity sums its couplings to the others by the heat flux, and we gave that sum's delta function a Gaussian's standard deviation of 0.45 meV, which is four spacings of the lower half of the modes. The modes have Bose–Einstein statistics, and the structure is frozen at every temperature. Anharmonicity, the long free paths of sound waves, any electrons' heat and a film's interfaces are left out.", "known_error": "It usually reads low, and it failed its check on changes. For about 35 chalcogenide glasses and films at room temperature, it gave a median of about 0.75 of the measured value, and 0.6 to 1.15 for eight in ten. Most bulk selenides read about 0.7, as did Ge₂Sb₂Te₅, the best-measured film, while one laboratory's films and two Te-rich glasses mostly read high. It followed the changes among bulk Ge–Ga–Se glasses, but among like tellurides it did worse than assuming none. Other temperatures are unchecked, and many such glasses soften or crystallise below 600 K.", "at_300_k_w_per_m_k": 0.232, "along_x_y_and_z_at_300_k_w_per_m_k": [0.242, 0.231, 0.223], "by_temperature_w_per_m_k": {"100 K": 0.201, "150 K": 0.218, "200 K": 0.226, "250 K": 0.23, "300 K": 0.232, "400 K": 0.234, "500 K": 0.235, "600 K": 0.236}}, "run_times": ["r²SCAN+rVV10 relaxation, perturbation theory and Allen–Feldman sums in our DFT code (103 atoms): 3,221 s on 16 vCPUs (AMD EPYC)."]}